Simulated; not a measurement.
{"formula": "Mn3OF6", "space_group": "P1", "property": "effective masses", "method": {"name": "r²SCAN+U without spin–orbit coupling or phonons, as the bare bands' conductivity masses, averaged over each edge's carriers at 300 K", "program": "The DFT code and BoltzTraP2 26.3.1"}, "notes": ["A carrier's mass is the harmonic mean over directions.", "The distance to the next band is the least at one k-point, among the states within 0.1 eV of the edge.", "A density-of-states mass is that of one band with both spins which would hold as many carriers.", "The moments are held in their order, which a real crystal may have lost at 300 K. Another order, even of nearly the same energy, can halve or double a heavy mass.", "These masses can depend strongly on the U, and with the same U two codes differed by a quarter in one of our tests. Real carriers in such a crystal may hop as small polarons, which are left out.", "Coordinates of k are in the reciprocal axes of the conventional cell.", "The remaining notes are on the crystal's structure and ground state.", "In our tests on five chlorides and bromides, the gap in r²SCAN with a U was up to 1.5 eV too narrow. We have tested no fluoride, whose gap may be several eV too narrow.", "r²SCAN+U can choose the wrong magnetic order, or give one to a crystal that really has none."], "caution": "Some of these results are doubtful; see the notes after them.", "structure": {"cell": {"a": 4.726, "b": 10.107, "c": 11.422, "alpha": 65.75, "beta": 79.21, "gamma": 90.03}, "sites": [["Mn", "1a", 0, 0, 0], ["Mn", "1a", 0.0052, 0.7835, 0.8651], ["Mn", "1a", 0.1604, 0.1243, 0.7076], ["Mn", "1a", 0.2825, 0.4667, 0.5681], ["Mn", "1a", 0.3212, 0.3215, 0.3351], ["Mn", "1a", 0.4248, 0.6864, 0.1456], ["Mn", "1a", 0.4618, 0.4989, 0.0077], ["Mn", "1a", 0.6057, 0.2942, 0.8546], ["Mn", "1a", 0.6237, 0.634, 0.6867], ["Mn", "1a", 0.6984, 0.9787, 0.5426], ["Mn", "1a", 0.826, 0.8213, 0.3297], ["Mn", "1a", 0.9069, 0.1873, 0.1409], ["O", "1a", 0.4496, 0.4607, 0.7062], ["O", "1a", 0.6565, 0.6583, 0.0048], ["O", "1a", 0.806, 0.1648, 0.998], ["O", "1a", 0.9076, 0.9891, 0.8501], ["F", "1a", 0.053, 0.2146, 0.2724], ["F", "1a", 0.1069, 0.4256, 0.4502], ["F", "1a", 0.1581, 0.0128, 0.1358], ["F", "1a", 0.1624, 0.7148, 0.2751], ["F", "1a", 0.165, 0.5143, 0.1345], ["F", "1a", 0.2228, 0.8264, 0.0097], ["F", "1a", 0.2516, 0.3357, 1.0025], ["F", "1a", 0.3037, 0.6437, 0.8313], ["F", "1a", 0.3629, 0.1333, 0.8544], ["F", "1a", 0.3839, 0.9655, 0.7027], ["F", "1a", 0.4466, 0.2743, 0.5896], ["F", "1a", 0.4677, 0.8231, 0.557], ["F", "1a", 0.4937, 0.1384, 0.44], ["F", "1a", 0.5557, 0.6357, 0.4521], ["F", "1a", 0.5645, 0.521, 0.2671], ["F", "1a", 0.6528, 0.0202, 0.2667], ["F", "1a", 0.6218, 0.3342, 0.1515], ["F", "1a", 0.7104, 0.8334, 0.1496], ["F", "1a", 0.7542, 0.484, 0.8716], ["F", "1a", 0.828, 0.7885, 0.7089], ["F", "1a", 0.9415, 0.1023, 0.5692], ["F", "1a", 0.9607, 0.2911, 0.7141], ["F", "1a", 0.9812, 0.9115, 0.4439], ["F", "1a", 0.9824, 0.5993, 0.5975]], "relaxed_in": "r²SCAN+U (U = 1.7 eV on Mn)", "starting_structure": "a calculated one from the Materials Project"}, "values": {"electron_mass_mₑ": 19, "electron_masses_by_direction_mₑ": {"at 6° from [011]": 15, "at 16° from [1−11]": 18, "at 26° from the normal to the bc plane": 32}, "electron_density_of_states_mass_mₑ": 6.9, "effective_density_of_conduction_states_at_300_K_per_cm3": 4.6e+20, "conduction_bottom_at": "zone-boundary point k = (0, 0, 0.5)", "distance_to_the_next_conduction_band_of_its_spin_eV": 0.08, "distance_to_the_conduction_bottom_of_the_other_spin_eV": 2.49, "hole_mass_mₑ": 9.0, "hole_masses_by_direction_mₑ": {"at 28° from [101]": 5.1, "at 24° from [10−1]": 13, "at 15° from the normal to the ac plane": 16}, "hole_density_of_states_mass_mₑ": 4.4, "effective_density_of_valence_states_at_300_K_per_cm3": 2.3e+20, "valence_top_at": "zone-boundary point k = (0, 0, 0.5)", "distance_to_the_next_valence_band_of_its_spin_eV": 0.21, "distance_to_the_valence_top_of_the_other_spin_eV": 1.94}, "ground_state": {"method": "r²SCAN+U", "program": "dft", "energy_above_hull_meV_per_atom": 76, "magnetic_order": "ferromagnetic", "kind_of_order_is_decided_in_this_method": false}, "notes_on_the_results": {"notes": ["The gap of these bands, 0.67 eV, is well under HSE06's, 1.52, but HSE06 can overstate the gaps of such compounds, so either may be the nearer.", "The remaining notes are on the crystal's structure and ground state.", "The magnetic order is undecided, since the lowest states are too close to rank with confidence.", "The gap depends on the order: in r²SCAN+U and on the same k-points, another state, with opposed spins and no net moment, has a gap that is 0.06 eV wider."], "on_the_method": {"known_error": "We have no test on magnets or on bands as narrow as its electrons' and holes', whose masses depend strongly on the functional and the U, and whose real carriers often hop as small polarons."}}, "run_times": {"this_property": ["r²SCAN+U single point with band energies, 8 runs (40 atoms, 112 k-points, spin-polarised): from 2.8 min (bands at 2 k-points) to 9.9 min (bands at 160 k-points) on 16 vCPUs (Intel Xeon), summing to 58 min.", "BoltzTraP2, band interpolation and Boltzmann transport (40 atoms, 7 bands, 335 irreducible k-points): 3 s on 4 vCPUs (Intel Xeon).", "Together these used 15 vCPU-hours."]}}